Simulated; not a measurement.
{"formula": "NaVSi2O6", "space_group": "C2/c", "property": "relaxed structure and ground state", "method": {"name": "optB86b-vdW", "program": "VASP 6.6.1", "in_general": "The crystal is relaxed with density functional theory in VASP, a plane-wave PAW code, using optB86b-vdW, a nonlocal van der Waals functional, with spin. DFT starts from a learned potential's guess (PET-MAD or PET-OMat) where that lies near the starting structure, and from the starting structure too where the guess goes far. A few collinear magnetic orders are tried wherever a moment survives, and the relaxation keeps the starting symmetry unless such an order lowers it. All this is at 0 K, for perfectly ordered crystals, without zero-point energy, spin–orbit coupling or a Hubbard U. VASP gives the energies, forces and stresses, and our own optimiser moves the atoms and the cell, with the stress corrected for the finite cutoff.", "caveats": ["This functional's exchange is a GGA's, which makes a magnetic insulator's gap far too narrow, or closes it. In our test rev-vdW-DF2 gave NiCl₂ 1.0 eV, where HSE06 gave 4.2.", "The ground state's runs didn't search the filling of the open d or f shell, so a state of lower energy, perhaps with a gap, may have been missed."]}, "notes": ["This functional's exchange is a GGA's, which makes a magnetic insulator's gap far too narrow, or closes it. In our test rev-vdW-DF2 gave NiCl₂ 1.0 eV, where HSE06 gave 4.2."], "caution": "Some of these results are doubtful; see the notes after them.", "values": {"volume_Å3_per_atom": 10.72, "density_g_per_cm3": 3.5, "formation_energy_eV_per_atom": -2.667, "band_gap_eV": 0.0, "magnetic_order": "ferromagnetic", "net_spin_moment_μB_per_formula_unit": 2.0, "largest_atomic_spin_moment_μB": 1.48}, "structure": {"cell": {"a": 9.74, "b": 8.731, "c": 5.265, "beta": 106.68}, "sites": [["Na", "4e", 0, 0.1962, 0.25], ["V", "4e", 0, 0.5905, 0.25], ["Si", "8f", 0.2077, 0.0931, 0.7665], ["O", "8f", 0.1162, 0.4169, 0.1397], ["O", "8f", 0.1388, 0.2606, 0.6912], ["O", "8f", 0.146, 0.0134, 0.9962]], "relaxed_in": "optB86b-vdW", "starting_structure": "a measured one from the Crystallography Open Database", "before_relaxation": {"space_group": "C2/c", "cell": {"a": 9.634, "b": 8.741, "c": 5.296, "beta": 106.9}, "sites": [["Na", "4e", 0, 0.1986, 0.25], ["V", "4e", 0, 0.5949, 0.25], ["Si", "8f", 0.2082, 0.0906, 0.7608], ["O", "8f", 0.1153, 0.4205, 0.144], ["O", "8f", 0.139, 0.2569, 0.6946], ["O", "8f", 0.1476, 0.0092, 0.9868]]}}, "measured": ["Measured at 296 K: a = 9.634 Å, b = 8.741 Å, c = 5.296 Å and β = 106.90° (Ohashi et al., Acta Crystallographica C, 1994; COD 2010143). The relaxed volume is 0.5% larger. In the measured cell, the relaxed fractional coordinates put every atom within 0.07 Å of its measured place."], "notes_on_the_results": {"notes": ["Relaxed NaVSi₂O₆: space group C2/c, 20 atoms in the primitive cell, 10.72 Å³ per atom, 3.50 g/cm³", "Neighbours: Na has 8 O at 2.39 to 2.73 Å. V has 6 O (2 at 1.96, 2 at 2.04 and 2 at 2.07 Å) [VO₆ octahedron, angles 83 to 97°]. Si has 4 O (1 at 1.61, 2 at 1.65 and 1 at 1.66 Å) [SiO₄ tetrahedron, angles 106 to 117°]. O1 has 1 Si at 1.65 Å, 2 V at 2.04 and 2.07 Å and 1 Na at 2.39 Å. O2 has 1 Si at 1.61 Å, 1 V at 1.96 Å (Si–O–V 145°) and 1 Na at 2.40 Å. O3 has 2 Si at 1.65 and 1.66 Å (138° apart) and 2 Na at 2.45 and 2.73 Å. The shortest Na–Si distance is 3.02 Å, V–V 3.07 Å, Si–Si 3.09 Å, Na–V 3.22 Å and V–Si 3.23 Å.", "Formation energy: −2.667 eV per atom, from bcc Na (space group Im-3m), bcc V (space group Im-3m), Si (space group Fd-3m) and O₂ molecules.", "Magnetism: undecided, since the lowest states are too close to rank with confidence. One has opposed spins and no net moment, and the results here are for another, which is ferromagnetic, with a net moment of 2.00 μB per formula unit (μ₀M = 0.217 T). The moments within atomic spheres, whose radii are about 0.4 of each atom's shortest bond and so grow with it, are V 1.48 μB.", "This is the lowest state found from 12 collinear starts. On the structure relaxed from parallel spins, rougher runs with fewer k-points give the states these energies in meV per V, by the share of V–V pairs that are opposed: parallel, 0; none at 3.07 Å and half at 5.57 Å, +4.5; none at 3.07 Å and all at 5.57 Å, +7.0; 1/4 at 3.07 Å and 1/4 at 5.57 Å, +10.3; all at 3.07 Å and none at 5.57 Å, +40. The list leaves out further states, from +14.5 up.", "Band gap (optB86b-vdW): none, so it is a metal. The density of states at the Fermi level, averaged over about 0.1 eV, is 0.40 per eV per atom. Its spin polarisation is 100%, in favour of the majority spin. It is a half-metal: the minority spin has a gap of 4.14 eV, with the Fermi level 2.91 eV above the gap's lower edge."]}, "run_times": {"this_calculation": ["VASP, optB86b-vdW single point, 21 runs: from 61 s (20 atoms, 60 k-points, light settings) to 48 min (80 atoms, 24 k-points, spin-polarised, light settings) on 32 vCPUs, summing to 3.2 h.", "The learned potential PET-OMat, finite-difference Hessian to precondition DFT's relaxation, 4 runs: from 13 s (20 atoms) to 19 s (40 atoms) on 4 vCPUs, summing to 65 s.", "VASP, optB86b-vdW relaxation, 4 runs (spin-polarised): from 6.3 min (20 atoms, 45 k-points, 4 steps) to 36 min (40 atoms, 24 k-points, 4 steps) on 32 vCPUs, summing to 87 min.", "VASP, optB86b-vdW single point with band energies (20 atoms, 224 k-points, bands at 203 k-points, spin-polarised): 13 min on 32 vCPUs (AMD EPYC).", "Together these used 155 vCPU-hours."]}}